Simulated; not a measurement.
{"formula": "C14H8Br6", "space_group": "P-1", "property": "spin–orbit splittings at the band edges", "method": {"name": "r²SCAN with spin–orbit coupling", "program": "dft", "known_error": "In our tests on 11 semiconductors with no atom heavier than tellurium, r²SCAN's split-off energies were typically 5% under the measured ones (in Carrier and Wei, arXiv:cond-mat/0403409), while its gaps are usually too narrow, and its spin splittings have had only one test against measurement (Sakano et al., arXiv:1205.3005)."}, "notes": ["The bands, and so the gap, were made self-consistent with spin–orbit coupling, with no atom moved.", "The crystal has an inversion, which with time reversal keeps every level twofold, so no band's spins are split.", "Coordinates of k are in the reciprocal axes of the conventional cell.", "The remaining notes are on the crystal's structure and ground state.", "In a crystal of molecules, the gap in r²SCAN+rVV10 was typically 35 to 45% narrower than by G₀W₀ in our tests."], "values": {"r²SCAN_gap_without_the_coupling_eV": 2.57, "r²SCAN_gap_with_the_coupling_eV": 2.57, "valence_top_at": "zone-boundary point k = (0.5, 0, 0)", "conduction_bottom_at": "zone-boundary point k = (0.5, 0.5, 0.5)", "valence_spin_splitting_meV": 0, "valence_spin_splitting_coefficient_α_eV_Å": 0, "conduction_spin_splitting_meV": 0, "conduction_spin_splitting_coefficient_α_eV_Å": 0}, "structure": {"cell": {"a": 7.751, "b": 8.323, "c": 13.182, "alpha": 79.35, "beta": 81.62, "gamma": 73.45}, "sites": [["C", "2i", 0.0074, 0.2178, 0.4827], ["C", "2i", 0.0155, 0.8052, 0.4109], ["C", "2i", 0.0804, 0.6084, 0.6858], ["C", "2i", 0.0961, 0.6367, 0.5761], ["C", "2i", 0.1403, 0.6816, 0.3584], ["C", "2i", 0.1819, 0.4546, 0.8565], ["C", "2i", 0.1893, 0.4704, 0.7422], ["C", "2i", 0.2268, 0.5125, 0.5228], ["C", "2i", 0.2433, 0.5388, 0.4133], ["C", "2i", 0.3193, 0.3456, 0.6897], ["C", "2i", 0.3347, 0.3696, 0.5824], ["C", "2i", 0.3628, 0.3722, 0.8983], ["C", "2i", 0.4405, 0.1961, 0.7496], ["C", "2i", 0.4415, 0.201, 0.8646], ["H", "2i", 0.0648, 0.0821, 0.6329], ["H", "2i", 0.1059, 0.1236, 0.4427], ["H", "2i", 0.1198, 0.5748, 0.8842], ["H", "2i", 0.1548, 0.6984, 0.2743], ["H", "2i", 0.3394, 0.4442, 0.3725], ["H", "2i", 0.3525, 0.3628, 0.9824], ["H", "2i", 0.3612, 0.1206, 0.9109], ["H", "2i", 0.4237, 0.8285, 0.2905], ["Br", "2i", 0.0081, 0.3171, 0.9235], ["Br", "2i", 0.0987, 0.2319, 0.2423], ["Br", "2i", 0.3172, 0.9103, 0.0902], ["Br", "2i", 0.3758, 0.9789, 0.7465], ["Br", "2i", 0.4969, 0.7946, 0.4899], ["Br", "2i", 0.4878, 0.4671, 0.1532]], "relaxed_in": "r²SCAN+rVV10", "starting_structure": "a measured one from the Crystallography Open Database"}, "ground_state": {"method": "r²SCAN+rVV10", "program": "dft", "energy_above_hull_meV_per_atom": 163, "magnetic_order": "none"}, "notes_on_the_results": {"notes": ["Without the coupling, neither edge is a threefold level that lies clear of the other bands, so no split-off energy is given."]}, "run_times": {"this_property": ["r²SCAN single point, 2 runs (56 atoms): 17 s (18 k-points) and 17 s (60 k-points) on 16 vCPUs.", "r²SCAN single point with band energies, 3 runs (56 atoms, 18 k-points): from 34 s (bands at 30 k-points) to 56 s (bands at 44 k-points) on 16 vCPUs (Intel Xeon), summing to 2.2 min.", "r²SCAN+SOC single point with band energies (56 atoms, 18 k-points, with a search for the band edges over many further k-points): 49 s on 16 vCPUs (Intel Xeon).", "Together these used 58 vCPU-minutes."]}}